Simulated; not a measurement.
{"formula": "Zn3InAlO6", "space_group": "R3m", "property": "surface energy and band edges", "of": {"face": "(0 1 -1 2)", "terminations": ["O, with Al at 0.25 Å beneath it as cut", "In, with O at 0.50 Å and Zn at 0.76 Å beneath it as cut"]}, "method": {"name": "r²SCAN on a slab", "program": "dft"}, "notes": ["The cut breaks 6.6 In–O (2.17 to 2.18 Å), 6.6 Zn–O (1.98 Å) and 2.2 Al–O (1.88 Å) bonds per nm², for the two new faces together.", "The slab's two sides differ, so its energy and stress are their means, and any pair of numbers is in the order of the terminations.", "The slab is bare and stoichiometric. A learned potential (PET-OMat) chose its cut.", "The remaining notes are on the crystal's structure and ground state.", "The gap of an oxide of Zn, Cd, In or tetravalent Sn in r²SCAN is often half the real one."], "caution": "Some of these results are doubtful; see the notes after them.", "values": {"mean_surface_energy_J_per_m2": null, "ionisation_energy_eV": null, "electron_affinity_eV": null}, "structure": {"cell": {"a": 3.249, "c": 41.285}, "sites": [["Zn", "3a", 0, 0, 0], ["Zn", "3a", 0, 0, 0.1222], ["Zn", "3a", 0, 0, 0.5184], ["In", "3a", 0, 0, 0.2592], ["Al", "3a", 0, 0, 0.3944], ["O", "3a", 0, 0, 0.0612], ["O", "3a", 0, 0, 0.1699], ["O", "3a", 0, 0, 0.349], ["O", "3a", 0, 0, 0.44], ["O", "3a", 0, 0, 0.5659], ["O", "3a", 0, 0, 0.9527]], "relaxed_in": "r²SCAN", "starting_structure": "a calculated one, made by putting other elements into a structure from the Materials Project or the Crystallography Open Database and relaxing it with the learned potential PET-OMat", "slab": {"atoms": 132, "thickness_A": 16.7, "surface_cell": {"a": 6.5, "b": 13.89, "gamma": 90.0}}}, "ground_state": {"method": "r²SCAN", "program": "dft", "energy_above_hull_meV_per_atom": 33, "magnetic_order": "none"}, "notes_on_the_results": {"notes": ["As cut, the slab has an electric field inside, from a polar cut or from charge that passes between its sides, and it wasn't relaxed. Another termination of this face needn't have one. Such a field tilts a slab's levels, and makes its energy depend on its thickness. So its figures are unreliable, and none is given as a value."], "on_the_method": {"known_error": "None applies, since it gives no value."}}, "run_times": {"this_property": ["The learned potential PET-OMat, first guess at the structure, which DFT may not use (11 atoms): 17 s on 4 vCPUs (AMD EPYC).", "The learned potential PET-OMat, screening and relaxations of candidate slabs, 5 runs (at most 128 atoms): from 93 s (1 face) to 5.0 min (13 faces) on 16 vCPUs, summing to 15 min.", "r²SCAN single point, 20 runs: from 23 s (77 atoms, 3 k-points, cell with vacuum) to 9.6 min (132 atoms, 36 k-points, cell with vacuum) on 16 vCPUs, summing to 54 min.", "r²SCAN single point, 5 runs: from 11 s (11 atoms, 126 k-points) to 36 s (22 atoms, 72 k-points) on 4 vCPUs (Intel Xeon), summing to 1.9 min.", "r²SCAN relaxation in a fixed cell, 2 runs (6 k-points, cell with vacuum): 51 s (77 atoms, 6 steps) and 2.3 min (121 atoms, 5 steps) on 16 vCPUs (Intel Xeon).", "r²SCAN single point (11 atoms, 120 k-points): 17 s on 4 vCPUs (Intel Xeon 6975P-C).", "r²SCAN single point with band energies (121 atoms, 8 k-points, bands at 22 k-points, cell with vacuum): 1.7 min on 16 vCPUs (AMD EPYC).", "r²SCAN single point with band energies, 2 runs (11 atoms, bands at 1 k-point): 4 s (100 k-points) and 14 s (64 k-points) on 4 vCPUs (Intel Xeon).", "HSE06 single point with band energies (11 atoms, 100 k-points, bands at 1 k-point): 15 s on 16 vCPUs (AMD EPYC).", "HSE06 single point (77 atoms, 3 k-points, cell with vacuum): 86 s on 16 vCPUs (Intel Xeon).", "Together these used 20 vCPU-hours.", "These runs were for 7 cuts of its faces together."]}}